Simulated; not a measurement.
{"formula": "Gd7Pd3", "space_group": "P6_3mc", "property": "relaxed structure and formation energy", "method": {"name": "r²SCAN", "program": "dft", "known_error": "On alloys and other crystals with few anions or none in our tests, it missed measured formation enthalpies by 0.05 eV per atom and volumes by 1.5% on average. Its competing phases and elements may have used any of our builds. Put on one zero, their energies agreed within 0.13 meV per atom in nine of ten, but about one magnetic run in fifty ended in another state."}, "notes": ["A learned potential took the relaxation's first steps, and DFT finished it. No distortion of lower symmetry was looked for, except any that an order of spins or orbitals brings, so the crystal may be unstable against one.", "The hull is built from a list of measured and predicted phases of these elements, in the same method. Most of those were relaxed by a learned potential and then loosely by DFT, which in a few left the potential's cell as it was.", "In our tests the cohesive energies of 22 transition metals missed by 0.4 eV per atom on average, and a compound carries its elements' errors in proportion.", "The states at the Fermi level are averaged over about 0.1 eV.", "A label such as Gd1 counts that element's sites, in the structure's order.", "Our list of phases has no other structure of this formula, so none was compared.", "r²SCAN can choose the wrong magnetic order in a metal."], "structure": {"cell": {"a": 10.028, "c": 6.357}, "sites": [["Gd", "2b", "1/3", "2/3", 0], ["Gd", "6c", 0.1283, 0.8717, 0.1899], ["Gd", "6c", 0.4602, 0.5398, 0.5024], ["Pd", "6c", 0.1885, 0.8115, 0.7605]], "relaxed_in": "r²SCAN", "before_relaxation": {"source": "a measured one from the Crystallography Open Database", "space_group": "P6_3mc", "cell": {"a": 9.98, "c": 6.276}, "sites": [["Gd", "2b", "1/3", "2/3", 0], ["Gd", "6c", 0.125, 0.875, 0.19], ["Gd", "6c", 0.4605, 0.5395, 0.4899], ["Pd", "6c", 0.1898, 0.8102, 0.7525]]}}, "values": {"formation_energy_eV_per_atom": -0.537, "energy_above_hull_meV_per_atom": 0, "cohesive_energy_eV_per_atom": 4.58, "band_gap_eV": 0.0, "states_at_fermi_level_per_eV_per_atom": 0.64, "unenhanced_sommerfeld_coefficient_mJ_per_K2_per_mol_of_atoms": 1.52, "density_g_per_cm3": 8.52, "volume_Å3_per_atom": 27.68, "magnetic_order": "ferromagnetic", "kind_of_order_is_decided_in_this_method": true, "net_moment_μB_per_formula_unit": 55.07, "dimensions_of_bonding": 3, "is_polar": true, "nearest_neighbours_Å": {"Gd–Pd": 2.89}, "neighbours": {"Gd1": "3 Pd at 2.94 Å and 12 Gd at 3.59 to 3.88 Å", "Gd2": "4 Pd (1 at 2.92, 2 at 2.93 and 1 at 3.77 Å) and 11 Gd at 3.69 to 3.88 Å", "Gd3": "4 Pd (2 at 2.89 and 2 at 3.54 Å, the nearest two 98° apart) and 11 Gd at 3.47 to 3.88 Å", "Pd": "9 Gd (6 at 2.89 to 2.94 and 3 at 3.54 to 3.77 Å)"}, "lowest_mixture_of_other_formulas": [{"formula": "Gd3Pd", "space_group": "Pnma", "share_of_atoms": 0.8, "formation_energy_eV_per_atom": -0.431, "structure_is_by_analogy": true}, {"formula": "GdPd", "space_group": "Cmcm", "share_of_atoms": 0.2, "formation_energy_eV_per_atom": -0.849, "structure_is_from": "the Materials Project"}], "energy_above_that_mixture_meV_per_atom": -22}, "measured": ["Measured at an unlisted temperature: a = 9.980 Å and c = 6.276 Å (Moreau and Parthé, Journal of the Less-Common Metals 32, 91, 1973; COD 1522548). The relaxed volume is 2.3% larger. In the measured cell, the relaxed fractional coordinates put every atom within 0.07 Å of its measured place.", "The measured magnetic order is ferromagnetic, from magnetisation against temperature (Huo et al., International Journal of Materials Research, 2018).", "The measured Curie temperature is 336 K, from magnetisation against temperature (Huo et al., International Journal of Materials Research, 2018).", "A real order can be non-collinear, or repeat over a longer distance than any of the few arrangements that are calculated.", "Measured: volume 27.07 Å³/atom (diffraction)."], "notes_on_the_results": {"notes": ["The formation energy is relative to ferromagnetic hcp Gd and fcc Pd (ferromagnetic in r²SCAN, unlike the real metal; the moments lower that metal by about 10 meV per Pd atom).", "The relaxed crystal is itself among the listed phases, and the Materials Project or the COD lists a sample in its space group."]}, "run_times": {"relaxation_and_ground_state": ["r²SCAN single point (20 atoms, 36 k-points, spin-polarised): 89 s on 4 vCPUs (AMD EPYC).", "r²SCAN single point, 13 runs (spin-polarised): from 29 s (20 atoms, 96 k-points, light settings) to 9.2 min (40 atoms, 144 k-points) on 16 vCPUs, summing to 23 min.", "r²SCAN relaxation, 2 runs (spin-polarised): 90 s (20 atoms, 96 k-points, 7 steps) and 3.8 min (40 atoms, 40 k-points, 5 steps) on 16 vCPUs (AMD EPYC).", "r²SCAN single point with band energies (20 atoms, 288 k-points, bands at 72 k-points, spin-polarised): 3.0 min on 16 vCPUs (AMD EPYC).", "Together these used 8.4 vCPU-hours."]}}